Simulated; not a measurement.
{"formula": "RbAgNdCl5", "space_group": "C2/c", "property": "band gap", "method": {"name": "HSE06, without phonons or spin–orbit coupling", "program": "our DFT code"}, "notes": ["Real 4f levels can lie within the gap, and absorb light below it.", "The remaining notes are on the crystal's structure and ground state.", "Nd is calculated as trivalent, with its 4f electrons held in the core, so their moment and levels are left out. Its PAW file is pslibrary's, regenerated with an added f projector that was set by agreement with VASP."], "structure": {"cell": {"a": 8.579, "b": 12.284, "c": 9.908, "beta": 107.3}, "sites": [["Rb", "4e", 0, 0.3624, 0.25], ["Ag", "4e", 0, 0.6694, 0.25], ["Nd", "4a", 0, 0, 0], ["Cl", "4e", 0, 0.0957, 0.25], ["Cl", "8f", 0.1224, 0.1956, 0.61], ["Cl", "8f", 0.1845, 0.4335, 0.9641]], "relaxed_in": "r²SCAN+rVV10", "starting_structure": "a calculated one from the Alexandria database"}, "values": {"band_gap_eV": 4.78, "gap_type": "direct", "valence_top_at": "Γ", "conduction_bottom_at": "Γ", "least_direct_gap_eV": 4.78}, "ground_state": {"method": "r²SCAN+rVV10", "program": "our DFT code", "energy_above_hull_meV_per_atom": 93, "band_gap_eV": 3.76, "magnetic_order_without_4f_moments": "none"}, "notes_on_the_results": {"on_the_method": {"known_error": "In our tests on ten ionic halides to which it gave 4 to 6 eV, HSE06 was 1.1 to 2.6 eV narrower than the measured band gap."}}, "run_times": {"this_property": ["Our DFT code, HSE06 single point with band energies (16 atoms, 12 k-points, bands at 4 k-points): 3.0 min on 16 vCPUs (Intel Xeon)."]}}